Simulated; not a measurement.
{"material": "amorphous SiO₂/largely crystalline HfO₂ with an oxide layer of 75% Rb and 25% Y", "family": "dipole layers between amorphous silica and largely crystalline hafnia", "design": {"dopant": "Rb", "codopant": "Y", "share": 25}, "added_cations_1e14_per_cm2": {"Rb": 5.44, "Y": 1.81}, "method": "Learned potentials made this structure. NEP89 quenched the two films, and PET-MAD relaxed them, and then, with every mass set to 25 u, melted the middle of the stack at 5000 K, held it at 3200 K for 4.5 ps, cooled it to 1400 K in 9 ps and then to 100 K, and relaxed it. r²SCAN at 500 eV (PAW, Γ point, dipole correction) then relaxed it for up to 12 steps, towards 0.12 eV/Å. Atoms tagged 0 stayed where the potentials put them, and those tagged 2 moved as one body. The undoped stacks' and crystalline oxides' values were calculated beforehand in the DFT code, with the same PAW files. A threshold shift is the vacuum step of a blank, which is the same stack with a layer of HfO₂, less this stack's.", "check_against_measurements": "This method missed its check: for six elements, differences between mean shifts were 0.32 V off, where 0.25 was allowed and predicting no change gives 0.44. That supports a large change's direction, and not its size. The other quantities are unchecked. No measured shift was compared for Rb. Measured with Y alone, in other stacks: −0.14 V for 0.1 nm of its oxide, and −0.22 V for 0.7 nm (Zheng et al., IEEE Transactions on Electron Devices, 2022).", "limits": "There is no silicon channel, gate metal or fixed charge, and the layer was put at the interface by hand. The potentials have no explicit long-range electrostatics. PET-MAD's energies favour large dipoles more than r²SCAN's do, so it probably exaggerates differences between layers. The slab's free faces can set its gap. The melt's height is fixed by an assumed volume for each oxide, which the added thickness mostly repeats.", "note": "This is one small glass. Its step scatters from glass to glass by 0.6 to 1.2 V, depending on the layer, so only the mean of many is a prediction. A state's shares are as the DFT code divides it among the atoms, and another division would give other shares.", "zero_of_the_shifts": "The blank only adds HfO₂ to HfO₂, which should shift nothing, yet its vacuum step lies 0.26 ± 0.05 V from that of the stack with no layer, for an unknown cause. So the zero of these shifts is unsure by about that much, and those from the blank were mostly more negative than the measured ones.", "threshold_shift_of_all_cells_V": {"mean": -1.668, "standard_error": 0.107, "cells": 122, "mean_from_the_stack_with_no_layer": -1.406}, "r2SCAN": {"vacuum_step_hafnia_less_silica_eV": 1.141, "slab_gap_eV": 2.923, "highest_filled_state_shares": {"O": 0.95, "Si": 0.0, "Hf": 0.04, "Rb": 0.0, "Y": 0.0}, "lowest_empty_state_shares": {"O": 0.64, "Si": 0.29, "Hf": 0.0, "Rb": 0.07, "Y": 0.0}, "threshold_shift_V": -2.982, "largest_force_left_eV_per_angstrom": 0.094, "dopants": {"Rb": {"effective_coordination_number": 4.86, "oxygen_bond_angstrom": 2.882, "share_of_its_oxygens_on_Si": 0.61, "share_of_its_oxygens_on_Hf": 0.48}, "Y": {"effective_coordination_number": 5.01, "oxygen_bond_angstrom": 2.256, "share_of_its_oxygens_on_Si": 0.33, "share_of_its_oxygens_on_Hf": 0.67}}, "Si_O_Si_bridges": 44, "oxygens_on_one_Si": 8, "O_O_bonds": 0}, "structure_from_the_learned_potentials": {"cell_angstrom": [10.5, 10.5, 30.0], "elements": "O Si O Si O O Si Si O Si O Si O O O O Si O O O O Si Si O O O Si O O O O O Si O O O O Si O O O O Si O O Si Si Si O O O Si O O Si O O O O O O Si Si O O O O O Si Si Si Si O Hf O O Hf O O O Hf Hf O O O Hf O Hf O Hf O O Hf O O O O Hf O O O O O Hf Hf O O Hf Hf O O Hf Hf O Hf O O Hf O O O O O O O O Hf O Hf O Hf O O O O O O Hf O O O Hf Hf Hf O Rb O Rb Rb Y Rb O Rb O Rb Y O O", "tags": "00111000011111000101011110011001010101110110101111110011011000000000001111222222211212111121222212111111212122222222212111122221112212121111211111111111111111", "positions_angstrom": [[10.264, 2.8, 5.658], [2.263, 7.018, 7.202], [7.431, 6.666, 12.826], [5.225, 9.772, 12.677], [4.185, 8.742, 10.01], [3.798, 2.827, 8.447], [10.419, 5.594, 7.697], [8.931, 3.667, 6.166], [3.517, 6.931, 6.199], [5.876, 6.762, 13.413], [4.01, 0.753, 9.964], [4.358, 2.714, 10.03], [7.588, 4.599, 10.883], [5.207, 8.137, 12.753], [2.628, 7.058, 8.782], [5.298, 7.05, 8.023], [6.586, 6.3, 8.615], [8.16, 9.438, 17.136], [7.691, 7.498, 8.68], [9.124, 6.667, 10.849], [1.378, 5.684, 7.019], [9.65, 10.057, 17.262], [2.929, 0.763, 11.281], [8.852, 2.494, 10.056], [1.356, 0.358, 11.042], [4.754, 1.205, 6.506], [3.985, 2.627, 6.842], [6.034, 10.098, 11.238], [3.797, 1.805, 16.208], [5.816, 10.239, 8.476], [1.142, 0.468, 6.288], [5.225, 5.463, 12.573], [9.658, 3.0, 8.728], [3.619, 10.29, 12.366], [2.437, 2.69, 6.294], [7.945, 4.063, 14.901], [10.167, 6.987, 8.474], [8.3, 5.714, 11.858], [6.022, 2.477, 10.369], [10.181, 0.758, 16.339], [7.506, 3.908, 5.38], [1.613, 8.338, 10.784], [5.136, 10.025, 9.913], [3.308, 9.922, 7.598], [7.774, 2.642, 12.505], [5.055, 7.336, 6.436], [0.725, 9.567, 10.202], [9.109, 7.602, 9.537], [5.992, 6.221, 10.139], [5.737, 0.006, 13.942], [9.659, 9.054, 10.125], [4.787, 5.629, 11.034], [1.452, 8.335, 6.694], [1.031, 9.946, 8.694], [2.982, 7.712, 10.184], [4.246, 4.311, 10.345], [5.306, 8.948, 6.212], [3.433, 6.542, 11.17], [9.331, 4.804, 12.73], [5.923, 6.235, 5.57], [10.247, 4.506, 8.88], [1.723, 9.815, 7.273], [6.281, 4.722, 6.141], [6.855, 5.044, 7.631], [4.933, 3.802, 6.213], [8.547, 2.899, 7.549], [9.44, 5.187, 6.476], [0.447, 2.175, 8.143], [0.943, 2.064, 6.573], [4.836, 10.209, 7.17], [8.764, 3.505, 13.641], [7.508, 2.979, 10.93], [4.5, 9.764, 17.35], [0.696, 9.13, 19.433], [0.635, 6.354, 24.556], [0.63, 8.796, 24.618], [9.384, 2.408, 24.195], [2.381, 6.403, 22.598], [4.13, 6.353, 24.555], [2.382, 1.156, 22.614], [2.381, 7.649, 24.187], [5.418, 1.121, 17.162], [7.738, 10.453, 20.917], [9.381, 9.128, 22.805], [9.126, 8.148, 19.59], [5.884, 2.408, 24.196], [2.395, 2.685, 18.857], [5.855, 1.581, 20.513], [9.554, 0.115, 18.868], [2.423, 6.576, 20.454], [5.878, 6.407, 22.597], [0.69, 3.453, 16.992], [0.634, 4.99, 23.08], [2.382, 3.874, 22.798], [7.633, 8.796, 24.62], [0.632, 3.552, 24.614], [4.087, 0.004, 20.859], [9.382, 7.652, 24.188], [5.322, 2.554, 18.605], [6.042, 0.222, 19.015], [7.1, 1.624, 16.329], [2.234, 0.105, 18.897], [0.573, 2.495, 20.625], [9.528, 6.379, 20.44], [4.132, 10.242, 23.096], [4.072, 2.585, 20.83], [9.385, 6.404, 22.601], [0.546, 3.906, 19.025], [7.633, 10.244, 23.098], [5.884, 3.878, 22.801], [7.633, 1.11, 24.573], [2.382, 2.406, 24.196], [0.632, 10.242, 23.097], [9.386, 3.874, 22.796], [7.635, 4.99, 23.077], [0.635, 1.109, 24.572], [4.13, 8.794, 24.616], [9.24, 1.583, 20.432], [4.133, 1.108, 24.571], [6.148, 8.076, 19.242], [4.093, 5.186, 20.984], [4.141, 7.694, 20.677], [3.203, 2.375, 11.333], [5.883, 9.132, 22.808], [7.636, 3.553, 24.611], [5.883, 1.16, 22.614], [5.881, 7.65, 24.187], [2.384, 5.225, 18.92], [7.626, 9.395, 19.155], [9.345, 2.768, 18.752], [4.132, 4.99, 23.079], [2.381, 9.129, 22.805], [7.64, 5.698, 20.866], [9.383, 1.155, 22.615], [0.734, 7.647, 20.778], [7.63, 6.356, 24.551], [2.427, 8.059, 18.925], [2.322, 1.385, 20.516], [0.652, 5.13, 20.94], [0.309, 8.943, 17.367], [4.131, 3.551, 24.612], [4.023, 3.974, 19.294], [4.124, 9.232, 19.231], [5.768, 6.426, 20.408], [9.883, 2.535, 14.188], [8.42, 0.017, 14.032], [5.589, 6.684, 14.932], [5.333, 2.956, 14.166], [7.277, 6.225, 16.922], [1.864, 1.605, 17.027], [3.648, 8.649, 15.229], [9.893, 5.544, 18.673], [1.189, 6.384, 16.704], [5.405, 5.351, 18.804], [1.336, 4.494, 11.545], [9.023, 2.712, 16.449], [7.528, 2.557, 20.727], [0.69, 10.459, 20.985]]}, "structure_after_r2SCAN": {"cell_angstrom": [10.5, 10.5, 30.0], "elements": "O Si O Si O O Si Si O Si O Si O O O O Si O O O O Si Si O O O Si O O O O O Si O O O O Si O O O O Si O O Si Si Si O O O Si O O Si O O O O O O Si Si O O O O O Si Si Si Si O Hf O O Hf O O O Hf Hf O O O Hf O Hf O Hf O O Hf O O O O Hf O O O O O Hf Hf O O Hf Hf O O Hf Hf O Hf O O Hf O O O O O O O O Hf O Hf O Hf O O O O O O Hf O O O Hf Hf Hf O Rb O Rb Rb Y Rb O Rb O Rb Y O O", "tags": "00111000011111000101011110011001010101110110101111110011011000000000001111222222211212111121222212111111212122222222212111122221112212121111211111111111111111", "positions_angstrom": [[10.264, 2.8, 5.658], [2.263, 7.018, 7.202], [7.454, 6.502, 12.879], [5.33, 9.683, 12.701], [4.179, 8.708, 10.005], [3.798, 2.827, 8.447], [10.419, 5.594, 7.697], [8.931, 3.667, 6.166], [3.517, 6.931, 6.199], [5.882, 6.631, 13.419], [4.036, 0.709, 9.972], [4.378, 2.676, 10.035], [7.595, 4.544, 10.875], [5.261, 8.04, 12.781], [2.628, 7.058, 8.782], [5.298, 7.05, 8.023], [6.586, 6.3, 8.615], [8.815, 8.945, 16.797], [7.691, 7.498, 8.68], [9.077, 6.669, 10.86], [1.378, 5.684, 7.019], [10.28, 9.619, 16.925], [2.998, 0.712, 11.32], [8.851, 2.445, 10.026], [1.424, 0.306, 11.068], [4.754, 1.205, 6.506], [3.985, 2.627, 6.842], [6.081, 9.992, 11.22], [4.308, 1.211, 15.985], [5.816, 10.239, 8.476], [1.142, 0.468, 6.288], [5.219, 5.366, 12.544], [9.658, 3.0, 8.728], [3.724, 10.248, 12.391], [2.437, 2.69, 6.294], [8.325, 3.815, 14.919], [10.167, 6.987, 8.474], [8.346, 5.626, 11.854], [6.043, 2.421, 10.366], [10.709, 0.369, 16.002], [7.506, 3.908, 5.38], [1.618, 8.304, 10.787], [5.152, 9.974, 9.92], [3.308, 9.922, 7.598], [7.848, 2.573, 12.484], [5.055, 7.336, 6.436], [0.754, 9.548, 10.207], [9.112, 7.594, 9.548], [5.994, 6.196, 10.131], [5.951, -0.12, 13.931], [9.683, 9.043, 10.135], [4.787, 5.58, 11.015], [1.452, 8.335, 6.694], [1.031, 9.946, 8.694], [2.983, 7.666, 10.2], [4.271, 4.268, 10.316], [5.306, 8.948, 6.212], [3.439, 6.493, 11.171], [9.43, 4.72, 12.657], [5.923, 6.235, 5.57], [10.247, 4.506, 8.88], [1.723, 9.815, 7.273], [6.281, 4.722, 6.141], [6.855, 5.044, 7.631], [4.933, 3.802, 6.213], [8.547, 2.899, 7.549], [9.44, 5.187, 6.476], [0.447, 2.175, 8.143], [0.943, 2.064, 6.573], [4.836, 10.209, 7.17], [8.972, 3.346, 13.54], [7.528, 2.922, 10.925], [5.222, 9.132, 17.043], [1.35, 8.613, 19.119], [1.299, 5.798, 24.264], [1.294, 8.239, 24.325], [10.048, 1.851, 23.902], [3.045, 5.847, 22.305], [4.794, 5.796, 24.262], [3.046, 0.599, 22.321], [3.045, 7.093, 23.894], [6.016, 0.528, 16.832], [8.431, 9.887, 20.608], [10.045, 8.572, 22.512], [9.824, 7.63, 19.214], [6.548, 1.851, 23.903], [3.003, 2.179, 18.606], [6.482, 1.024, 20.219], [10.219, -0.38, 18.54], [3.08, 6.056, 20.169], [6.542, 5.851, 22.304], [1.31, 2.993, 16.693], [1.298, 4.434, 22.787], [3.046, 3.317, 22.506], [8.297, 8.239, 24.327], [1.296, 2.996, 24.321], [4.765, -0.531, 20.559], [10.046, 7.095, 23.895], [5.879, 1.959, 18.284], [6.704, -0.318, 18.695], [7.706, 1.167, 16.073], [2.917, -0.415, 18.604], [1.223, 1.965, 20.378], [10.182, 5.884, 20.15], [4.796, 9.686, 22.803], [4.726, 2.058, 20.554], [10.049, 5.847, 22.308], [1.199, 3.401, 18.805], [8.297, 9.687, 22.805], [6.548, 3.322, 22.508], [8.297, 0.554, 24.28], [3.046, 1.849, 23.903], [1.296, 9.686, 22.804], [10.05, 3.317, 22.504], [8.299, 4.433, 22.784], [1.299, 0.552, 24.28], [4.794, 8.238, 24.323], [9.893, 1.038, 20.177], [4.797, 0.552, 24.278], [6.861, 7.529, 18.992], [4.754, 4.655, 20.684], [4.806, 7.154, 20.353], [3.263, 2.324, 11.355], [6.547, 8.576, 22.516], [8.3, 2.996, 24.318], [6.547, 0.603, 22.321], [6.545, 7.094, 23.894], [3.044, 4.706, 18.629], [8.294, 8.877, 18.852], [10.017, 2.248, 18.492], [4.796, 4.433, 22.786], [3.045, 8.572, 22.512], [8.312, 5.17, 20.569], [10.047, 0.598, 22.322], [1.393, 7.137, 20.474], [8.294, 5.799, 24.258], [3.071, 7.535, 18.61], [2.98, 0.855, 20.246], [1.306, 4.61, 20.634], [1.017, 8.576, 16.975], [4.795, 2.994, 24.319], [4.672, 3.44, 19.009], [4.8, 8.68, 18.945], [6.444, 5.863, 20.118], [10.206, 2.403, 13.848], [8.671, -0.22, 13.874], [5.559, 6.427, 14.92], [5.678, 3.036, 14.46], [7.7, 6.065, 16.577], [2.401, 1.095, 16.823], [3.589, 8.483, 15.255], [10.53, 5.02, 18.396], [1.806, 5.856, 16.501], [6.088, 4.782, 18.508], [1.695, 4.118, 12.763], [9.577, 2.341, 16.296], [8.167, 1.985, 20.419], [1.346, 9.918, 20.67]]}, "run_times": ["melt and quench of 2 cells with the learned potential PET-MAD, 64 runs (158 atoms): 3,027 to 5,849 s each on 4 vCPUs (AMD EPYC).", "r²SCAN relaxation, 123 runs (158 atoms): 144 to 1,060 s each on 16 vCPUs (AMD EPYC, Intel Xeon).", "HSE06 single point, 4 runs (158 atoms): 428 to 952 s each on 16 vCPUs (AMD EPYC, Intel Xeon)."]}